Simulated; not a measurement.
{"formula": "Ta3N5", "space_group": "Cmcm", "property": "relaxed structure and ground state", "method": {"name": "optB88-vdW", "program": "VASP 6.6.1", "in_general": "The crystal is relaxed with density functional theory in VASP, a plane-wave PAW code, using optB88-vdW, a nonlocal van der Waals functional, with spin. DFT starts from a learned potential's guess (PET-MAD or PET-OMat) where that lies near the starting structure, and from the starting structure too where the guess goes far. A few collinear magnetic orders are tried wherever a moment survives, and the relaxation keeps the starting symmetry unless such an order lowers it. All this is at 0 K, for perfectly ordered crystals, without zero-point energy, spin–orbit coupling or a Hubbard U. VASP gives the energies, forces and stresses, and our own optimiser moves the atoms and the cell, with the stress corrected for the finite cutoff."}, "structure": {"cell": {"a": 3.895, "b": 10.31, "c": 10.336}, "sites": [["Ta", "4c", 0, 0.1974, 0.25], ["Ta", "8f", 0, 0.1332, 0.56], ["N", "4c", 0, 0.7633, 0.25], ["N", "8f", 0, 0.0471, 0.1193], ["N", "8f", 0, 0.3086, 0.0738]], "relaxed_in": "optB88-vdW", "starting_structure": "a measured one from the Crystallography Open Database", "before_relaxation": {"space_group": "Cmcm", "cell": {"a": 3.886, "b": 10.212, "c": 10.262}, "sites": [["Ta", "4c", 0, 0.1971, 0.25], ["Ta", "8f", 0, 0.1346, 0.5591], ["N", "4c", 0, 0.7632, 0.25], ["N", "8f", 0, 0.047, 0.1195], ["N", "8f", 0, 0.3086, 0.0738]]}}, "values": {"volume_Å3_per_atom": 12.97, "density_g_per_cm3": 9.81, "formation_energy_eV_per_atom": -1.244, "band_gap_eV": 1.25, "least_direct_gap_eV": 1.48, "magnetic_order": "none"}, "measured": ["Measured at 16 K: a = 3.886 Å, b = 10.212 Å and c = 10.262 Å (Acta Crystallographica C 47, 2291, 1991; COD 1005006). The relaxed volume is 1.9% larger. In the measured cell, the relaxed fractional coordinates put every atom within 0.02 Å of its measured place."], "notes_on_the_results": {"notes": ["Relaxed Ta₃N₅: space group Cmcm, 16 atoms in the primitive cell, 12.97 Å³ per atom, 9.81 g/cm³", "Neighbours: Ta1 has 6 N (4 at 2.06 and 2 at 2.15 Å) and 6 Ta at 3.27 Å. Ta2 has 6 N at 1.96 to 2.28 Å and 6 Ta (1 at 3.01, 3 at 3.27 and 2 at 3.34 Å). N1 has 4 Ta (2 at 2.06 and 2 at 2.23 Å). N2 has 3 Ta (1 at 1.96, 1 at 2.05 and 1 at 2.06 Å). N3 has 4 Ta (2 at 2.04, 1 at 2.15 and 1 at 2.28 Å).", "Formation energy: −1.244 eV per atom, from bcc Ta (space group Im-3m) and N₂ molecules.", "Magnetism: no moments survive from a start with parallel spins.", "Band gap (optB88-vdW): 1.25 eV, indirect, from a point near k = (0.29, 0, 0) to the zone-boundary point k = (0, 1, 0). The least direct gap is 1.48 eV, at a point near k = (0, 0.5, 0). Here k is in the reciprocal axes of the conventional cell."]}, "run_times": {"this_calculation": ["VASP, optB88-vdW single point, 2 runs (16 atoms): 62 s (96 k-points) and 5.0 min (24 k-points, spin-polarised, light settings) on 32 vCPUs (AMD EPYC).", "The learned potential PET-OMat, finite-difference Hessian to precondition DFT's relaxation (16 atoms): 6 s on 4 vCPUs (AMD EPYC).", "VASP, optB88-vdW relaxation (16 atoms, 24 k-points, 3 steps): 89 s on 32 vCPUs (AMD EPYC).", "VASP, optB88-vdW single point with band energies (16 atoms, 48 k-points, bands at 110 k-points): 1.7 min on 32 vCPUs (Intel Xeon).", "Together these used 4.9 vCPU-hours."]}}